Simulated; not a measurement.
{"formula": "Ti3OCl7", "space_group": "Cm", "property": "effective masses", "method": {"name": "r²SCAN+U+rVV10 without spin–orbit coupling or phonons, as the bare bands' conductivity masses, averaged over each edge's carriers at 300 K", "program": "The DFT code and BoltzTraP2 26.3.1"}, "notes": ["The layers lie in the ab plane.", "A carrier's mass is the harmonic mean over directions.", "The distance to the next band is the least at one k-point, among the states within 0.1 eV of the edge.", "The masses are averaged over magnetic domains.", "The moments are held in their order, which a real crystal may have lost at 300 K. Another order, even of nearly the same energy, can halve or double a heavy mass.", "Values are capped at 50 mₑ. A heavier mass is only rough, and the interpolation's noise can make it far too light.", "These masses can depend strongly on the U, and with the same U two codes differed by a quarter in one of our tests. Real carriers in such a crystal may hop as small polarons, which are left out.", "The remaining notes are on the crystal's structure and ground state.", "In our tests on five chlorides and bromides, the gap in r²SCAN with a U was up to 1.5 eV too narrow.", "r²SCAN+U+rVV10 can choose the wrong magnetic order, or give one to a crystal that really has none.", "A U can give moments to a compound with one d electron that really has none, as it does the metal SrVO₃, and VO₂, whose ions really pair.", "With a U, an order of the d orbitals can distort a crystal far more than it really does."], "caution": "Some of these results are doubtful; see the notes after them.", "values": {"electron_mass_mₑ": "over 50", "electron_masses_by_direction_mₑ": {"along b": 40, "normal to the bc plane": 46, "along c": "over 50"}, "electron_mass_within_layers_mₑ": 43, "electron_density_of_states_mass_mₑ": 24, "effective_density_of_conduction_states_at_300_K_per_cm3": 3e+21, "distance_to_the_next_conduction_band_of_its_spin_eV": 0.01, "hole_mass_mₑ": 17, "hole_masses_by_direction_mₑ": {"along a": 8.3, "along b": 19, "along c": "over 50"}, "hole_mass_within_layers_mₑ": 12, "hole_density_of_states_mass_mₑ": 12, "effective_density_of_valence_states_at_300_K_per_cm3": 1.1e+21, "distance_to_the_next_valence_band_of_its_spin_eV": 0.13}, "structure": {"cell": {"a": 12.005, "b": 6.916, "c": 5.778, "beta": 90.48}, "sites": [["Ti", "2a", 0, 0, 0], ["Ti", "4b", 0.2332, 0.2275, 0.9909], ["O", "2a", 0.1618, 0, 0.8744], ["Cl", "2a", 0.3248, 0, 0.2545], ["Cl", "2a", 0.6611, 0, 0.7623], ["Cl", "2a", 0.8232, 0, 0.2358], ["Cl", "4b", 0.0745, 0.2465, 0.2537], ["Cl", "4b", 0.4077, 0.2569, 0.7649]], "relaxed_in": "r²SCAN+U+rVV10 (U = 1.4 eV on Ti)", "starting_structure": "a calculated one from the Alexandria database"}, "ground_state": {"method": "r²SCAN+U+rVV10", "program": "dft", "energy_above_hull_meV_per_atom": 49, "magnetic_order": "antiferromagnetic"}, "notes_on_the_results": {"notes": ["Electrons: 40.3 mₑ along b, 46.1 normal to the bc plane and 780 along c, with a harmonic mean of 63. Within the layers the mass runs from 40.3 mₑ along b to 46.1 along a, with a harmonic mean of 43.0. Their density-of-states mass, with all bands and valleys, is 24.2 mₑ. At the edge's own wavevector, the next band of its spin lies 0.03 eV higher. Among the states within 0.1 eV of the edge, that vertical distance falls to about 0.01 eV.", "Holes: 8.26 mₑ along a, 18.7 along b and 190 along c, with a harmonic mean of 16.7. Within the layers the mass runs from 8.26 mₑ along a to 18.7 along b, with a harmonic mean of 11.5. Their density-of-states mass, with all bands and valleys, is 12.4 mₑ. At the edge's own wavevector, the next band of its spin lies 0.25 eV lower. Among the states within 0.1 eV of the edge, that vertical distance falls to about 0.13 eV.", "HSE06 puts a band edge in another valley, so the masses may differ from these.", "The magnetic cell is twice as large as the crystal's primitive cell. That folds the bands, so the next band can be the same one, brought from another wavevector.", "The remaining notes are on the crystal's structure and ground state.", "The crystal's relaxation began in space group P3m1 with 11 atoms in the primitive cell, and didn't keep that symmetry."], "on_the_method": {"known_error": "We have no test on magnets or on bands as narrow as its electrons' and holes', whose masses depend strongly on the functional and the U, and whose real carriers often hop as small polarons."}}, "run_times": {"this_property": ["r²SCAN+U+rVV10 single point with band energies, 5 runs (22 atoms, 96 k-points, spin-polarised): from 21 s (bands at 2 k-points) to 2.1 min (bands at 320 k-points) on 16 vCPUs (AMD EPYC), summing to 6.8 min.", "BoltzTraP2, band interpolation and Boltzmann transport (22 atoms, 16 bands, 266 irreducible k-points): 5 s on 4 vCPUs (AMD EPYC).", "Together these used 1.8 vCPU-hours."]}}